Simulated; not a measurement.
{"fragment": "Ni(CH3N(CH2)CH2CH2N(CH3)CH3)Cl2", "formula": "NiC6H15N2Cl2", "face": "NiAl(110)", "about": "Part of a network of reactions for the thermal atomic layer deposition of NiAl on itself. The slab was cut from the crystal at rev-vdW-DF2's lattice (a = 2.881 Å), and is 6.2 Å thick, with its lowest 50% of atoms held and Al and Ni outermost. In rev-vdW-DF2 it had the lowest surface energy of 8 endings of 5 low-index faces that aren't polar, each in its smallest cell, at chemical potentials midway between those of the film's equilibria with its two neighbouring solids. In rev-vdW-DF2's tests of this slab with Cl, CO and an adatom, a finer k-mesh than the energies' moved an energy of adsorption by up to 0.02 eV (1.2%), a wider cell (where the site was the same) by 0.01 eV (1.1%), and more held layers by 0.04 eV (2.9%), where the percentages are of those energies' mean size.", "method": "Plane-wave PAW DFT. rev-vdW-DF2 made the structures and vibrations, from starts that learned potentials proposed, and r²SCAN+rVV10, optB88-vdW and RPBE are single points on those structures. optB88-vdW is close kin to rev-vdW-DF2, so their agreement shows little, and RPBE has no dispersion, so it binds large fragments too weakly. A star marks what is adsorbed. Each fragment is alone in its cell on a clean face, where a film that grows is crowded and rough. Energies are electronic, with no zero-point energy unless they say so. The slab is Al56Ni56, with its lowest 56 atoms held, in a cell of 1.64 nm² by 25 Å, with a dipole correction. Its k-mesh is 2×2 shifted for structures and 3×3 for energies, which are extrapolated from a Gaussian smearing of 0.2 eV. Each energy had a search for lower electronic states. rev-vdW-DF2's also tested for a magnet, and the other methods have spin only where it found one. Free molecules and solids were relaxed in rev-vdW-DF2 too, in cells and meshes of their own, and each method has one cutoff for them and the slab. Atoms count as bonded within 1.22 times the sum of their covalent radii plus 0.1 Å, and hollows of different stacking aren't told apart. Wavenumbers are with the slab held still, so by the reduced mass the stretch of a bond to one of its atoms is too low, by up to about half where that atom is much the lighter.", "search": "The learned potential PET-MAD relaxed 112 starts, which were made by docking it at random sites. It then tried 96 changes to the lowest. Another learned potential relaxed 144 more starts. DFT relaxed 6 of the proposed structures. Its state came from none of those searches' starts, but from a second search or a saddle's descent.", "known_errors": ["Against 9 binding energies of H, O and small molecules on Ru, Rh and Ir, derived from measurements, the mean absolute error was 0.33 eV (29% of the mean size) in rev-vdW-DF2, 0.49 (43%) in r²SCAN+rVV10, 0.33 (29%) in optB88-vdW and 0.29 (25%) in RPBE. In rev-vdW-DF2, all of them were too strong. RPBE's error is mostly that of NH₃ and two alkanes, which it binds too weakly or not at all. In rev-vdW-DF2, 7 differences between them of over 0.2 eV (0.61 on average) were 25% off, and 100% had the right sign. So rev-vdW-DF2 missed our pass mark (0.2 eV and 25%, with differences under 50% off and 85% right in sign). Trends between faces are barely tested. No measured case had a halogen, a precursor or a large ligand, or was on Mo or a compound.", "In all 26 whole reactions that were checked against tabulated enthalpies (of metal halides, carbonyls and RuO₄), all four methods put the way from the gaseous precursor to the film too far uphill, by a mean 1.6 to 1.9 eV a molecule (47% to 57% of the mean size). Their spread doesn't show this error, and how it's shared among the steps is unknown.", "A random 75 early fragments were searched again, about three times as hard and from another seed. In rev-vdW-DF2 that found a state over 0.1 eV lower (3% of a mean formation energy) in 6 of them, by at most 0.8 eV. The larger ones among them had had about 50 to 65 starts on PET-MAD, where later ones have 112."], "first_starts_that_became_something_else_on_PET-MAD": {"Ni(CH3N(CH2)CH2CH2N(CH3)CH3)* + 2 Cl*": 44, "Ni(CH3N(CH2)CH2CH2N(CH3)CH3)Cl* + Cl*": 29}, "formation_energy_eV": {"reaction": "Ni(solid) + 6 CH4(g) + 2 NH3(g) + 2 HCl(g) → Ni(CH3N(CH2)CH2CH2N(CH3)CH3)Cl2* + 8.5 H2(g)", "rev-vdW-DF2": 3.43, "r²SCAN+rVV10": 3.84, "optB88-vdW": 3.08, "RPBE": 7.17, "range": "4.09 eV, 93% of their mean size (0.76 eV without RPBE)", "signs": "agree"}, "in_rev-vdW-DF2": {"bonded": "Ni to 1 Al and 2 Ni; C to 1 Al and 1 Ni; N to 1 Al; Cl to 1 Al (×2)", "bonds_to_the_slab_Å": {"Ni1–Al(s)": [2.31], "Ni1–Ni(s)": [2.44, 2.68], "C2–Ni(s)": [2.03], "C2–Al(s)": [2.52], "N5–Al(s)": [2.15], "Cl25–Al(s)": [2.3], "Cl26–Al(s)": [2.33]}, "own_bonds_Å": {"C2–N5": 1.51, "N5–C6": 1.48, "N5–C10": 1.49, "C10–C13": 1.54, "Ni1–N16": 2.23, "C13–N16": 1.5, "N16–C17": 1.48, "N16–C21": 1.48, "Ni1–Cl25": 2.53, "Ni1–Cl26": 2.42}, "bader_charge_e": -1.96, "bader_charges_e": {"Ni1": -0.02, "C2": -0.1, "N5": -1.1, "C6": 0.29, "C10": 0.27, "C13": 0.28, "N16": -0.91, "C17": 0.29, "C21": 0.29, "Cl25": -0.77, "Cl26": -0.74}, "work_function_eV": {"clean": 4.87, "with_it": 4.05}, "d_band_centre_of_the_bonded_atoms_when_clean_eV": -1.54, "moment_of_the_cell_μB": 0.35, "largest_move_of_a_slab_atom_Å": 0.38, "poses_and_their_eV_above_it_on_the_structures_mesh": [["Ni to 1 Al and 2 Ni; C to 1 Al and 1 Ni; N to 1 Al; Cl to 1 Al (×2)", 0.0], ["Ni to 2 Al and 1 Ni; C to 1 Al and 1 Ni; N to 1 Al; Cl to 1 Al and 1 Ni; Cl to 1 Al", 0.1], ["Ni to 2 Al and 2 Ni; C to 1 Al; N to 1 Ni; Cl to 1 Al (×2)", 0.32], ["N to 1 Al; Cl to 1 Al; Cl to 1 Al and 1 Ni", 0.54], ["Ni to 1 Ni; C to 1 Al; Cl to 1 Al (×2)", 0.7]], "structure_Å": "Ni1 0.00 0.00 1.75; C2 1.20 -4.13 1.72; H3 1.00 -5.17 2.06; H4 0.45 -3.54 2.26; N5 2.60 -3.81 2.15; C6 3.10 -4.74 3.19; H7 4.15 -4.50 3.42; H8 3.05 -5.77 2.81; H9 2.49 -4.66 4.11; C10 2.76 -2.39 2.57; H11 2.60 -1.77 1.66; H12 3.81 -2.26 2.86; C13 1.80 -1.88 3.66; H14 0.90 -2.50 3.72; H15 2.30 -1.93 4.65; N16 1.34 -0.47 3.47; C17 2.51 0.44 3.45; H18 3.09 0.36 4.40; H19 3.18 0.19 2.61; H20 2.17 1.47 3.32; C21 0.52 -0.12 4.65; H22 0.21 0.92 4.59; H23 -0.37 -0.76 4.68; H24 1.10 -0.28 5.58; Cl25 -1.14 2.08 2.63; Cl26 -1.46 -1.84 2.38; Al(s) 1.03 -0.90 -0.10; Ni(s) 0.94 1.61 -0.18; Ni(s) -1.37 0.09 -0.27; Al(s) 0.98 -5.89 -0.08; Ni(s) 0.87 -3.45 -0.17; Al(s) 3.35 -4.17 0.17; Al(s) -1.38 2.48 0.38; Al(s) -1.42 -2.46 0.14"}, "doubts": ["Some of these results are doubtful; see the notes after them."], "notes_on_the_results": {"doubts": ["In DFT 1 of its 6 starts didn't stay whole, and the lowest of those became Ni(CH3N(CH2)CH2CH2N(CH3)CH3)Cl* + Cl*, so this minimum may be a high and short-lived one, whose energy is no guide to how strongly the face binds it."]}, "run_times": ["a search for a fragment's poses with the learned potential PET-MAD (138 atoms): 1,879 s on 16 vCPUs (Intel Xeon).", "relaxations with a learned potential, and not DFT (138 atoms): 33 s on one shared H100.", "rev-vdW-DF2 relaxation of a slab, 7 runs (112 to 138 atoms): 39 to 1,124 s each on 16 vCPUs (AMD EPYC, Intel Xeon).", "rev-vdW-DF2 single point on a slab, with a search for lower electronic states, 2 runs (112 atoms): 30 to 340 s each on 16 vCPUs (AMD EPYC).", "r²SCAN+rVV10 single point on a slab, with a search for lower electronic states (112 atoms): 181 s on 16 vCPUs (AMD EPYC).", "optB88-vdW single point on a slab, with a search for lower electronic states (112 atoms): 49 s on 16 vCPUs (AMD EPYC).", "RPBE single point on a slab, with a search for lower electronic states (112 atoms): 39 s on 16 vCPUs (AMD EPYC).", "rev-vdW-DF2 single point on a slab, with a search for lower electronic states (138 atoms): 700 s on 32 vCPUs (Intel Xeon).", "rev-vdW-DF2 force constants of an adsorbate by finite differences in the DFT code, 5 runs (138 atoms): 1,257 to 3,027 s each on 16 vCPUs (AMD EPYC, Intel Xeon).", "r²SCAN+rVV10 single point on a slab, with a search for lower electronic states (138 atoms): 261 s on 32 vCPUs (AMD EPYC).", "optB88-vdW single point on a slab, with a search for lower electronic states (138 atoms): 405 s on 32 vCPUs (AMD EPYC).", "RPBE single point on a slab, with a search for lower electronic states (138 atoms): 142 s on 32 vCPUs (AMD EPYC)."]}